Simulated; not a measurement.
{"formula": "FeIr5", "space_group": "Cmmm", "property": "Bader charges", "method": {"name": "r²SCAN, with Bader's analysis of the density", "program": "our DFT code", "known_error": "In our tests on over 100 crystals, our DFT code's and VASP's mean charges of an element differed by 0.01 e in the median, and by about 0.3 e at most, in perchlorates, where our DFT code's match a calculation with all the electrons."}, "notes": ["Sites are numbered by element in the order of the structure's list, and are given only where an element's atoms differ by 0.05 e or more.", "A Bader charge is not an oxidation state: in a salt it's usually smaller, and in an alloy it also counts how the atoms share the space.", "Our own script averages the atoms' charges, and gives any maximum of the density on a bond between two like atoms of a non-metal or metalloid to those atoms.", "Electrons between the atoms, as in an electride, count as an atom's unless the density has a maximum there.", "The values leave out spin–orbit coupling.", "The remaining notes are on the crystal's structure and ground state.", "r²SCAN puts the magnetic metals Cr, Fe and Co too low in energy beside many of their compounds, so one that has been made can seem unstable, most of all where that element is among its competing phases.", "r²SCAN can give a metal moments that are too large, or that the real one lacks, and can choose the wrong order."], "values": {"mean_charges_e": {"Fe": 0.88, "Ir": -0.18}, "charges_of_unlike_sites_e": {"Ir1": -0.27, "Ir2": -0.13, "Ir3": -0.17}, "mean_basin_volumes_Å3": {"Fe": 9.1, "Ir": 14.9}}, "structure": {"cell": {"a": 3.819, "b": 11.482, "c": 3.809}, "sites": [["Fe", "2a", 0, 0, 0], ["Ir", "2c", 0.5, 0, 0.5], ["Ir", "4i", 0, 0.3333, 0], ["Ir", "4j", 0, 0.1655, 0.5]], "relaxed_in": "r²SCAN", "starting_structure": "a calculated one from the Alexandria database"}, "ground_state": {"method": "r²SCAN", "program": "our DFT code", "energy_above_hull_meV_per_atom": 22, "magnetic_order": "antiferromagnetic"}, "run_times": {"this_property": ["Our DFT code, r²SCAN single point with Bader charges (12 atoms, 540 k-points, spin-polarised): 27 s on 16 vCPUs (AMD EPYC)."]}}